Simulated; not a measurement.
{"formula": "CaPdP2O7", "space_group": "Imma", "property": "refractive index and optical absorption", "method": {"name": "r²SCAN by independent particles, moved to HSE06's gap, without excitons, local fields, phonons or spin–orbit coupling", "program": "dft", "known_error": "In our tests on 54 crystals with direct gaps over 1.2 eV, it missed the refractive index measured below the gap by 3% on average, while Abbe numbers were about a quarter too high, and absorption near the edge was often only half the measured."}, "notes": ["The onsets share the error of HSE06's gap. We have no test on such crystals, and in our tests on nine compounds of Pd, Pt or Ir without moments, none an oxide, fluoride or chloride, HSE06 missed the measured gap by 0.3 eV on average, either way.", "Coordinates of k are in the reciprocal axes of the conventional cell."], "caution": "Some of these results are doubtful; see the notes after them.", "values": {"refractive_index_at_long_wavelengths": 1.8, "electronic_permittivity": 3.23, "refractive_index_at_589_nm": 1.83, "refractive_index_at_589_nm_by_polarisation": {"along a": 1.78, "along b": 1.84, "along c": 1.88}, "birefringence_at_long_wavelengths": 0.095, "birefringence_at_589_nm": 0.109, "abbe_number": null, "onset_of_direct_absorption_at_1_per_μm_eV": 4.65, "onset_above_band_gap_eV": 2.27, "onset_of_direct_absorption_at_10_per_μm_eV": 5.12, "direct_absorption_at_589_nm_per_μm": 0, "efficiency_of_an_ideal_solar_cell_0.5_μm_thick_by_direct_absorption_percent": 0.6}, "structure": {"cell": {"a": 5.873, "b": 12.964, "c": 7.26}, "sites": [["Ca", "4a", 0, 0, 0], ["Pd", "4c", 0.25, 0.25, 0.25], ["P", "8h", 0, 0.1398, 0.5616], ["O", "4e", 0, 0.25, 0.6632], ["O", "8h", 0, 0.0574, 0.703], ["O", "16j", 0.2192, 0.1374, 0.4434]], "relaxed_in": "r²SCAN", "starting_structure": "a calculated one from the Materials Project"}, "ground_state": {"method": "r²SCAN", "program": "dft", "energy_above_hull_meV_per_atom": 0, "magnetic_order": "none"}, "notes_on_the_results": {"notes": ["Every transition is moved up by 1.61 eV, which makes the least direct gap 2.39 eV, as in HSE06. That is also its band gap, to within 0.02 eV.", "The transition across r²SCAN's least direct gap, at the zone-boundary point k = (0, 0.5, 0.5), is forbidden or nearly so: its Kane energy 2|p|²/m is under 0.01 eV. No transition at that point up to 3.0 eV higher has a mean Kane energy of 1 eV.", "Direct absorption that is under 1 per μm, but can still matter in a thick piece, begins at the least direct gap of 2.39 eV.", "Some polarisation reaches 1 per μm at 4.20 eV, but from 4.26 to 4.57 eV none does, and only at 4.85 eV do they all. By axis, it is first reached at 4.85 eV along a, 4.57 eV along b and 4.20 eV along c. In between, the strongest absorption falls back to 0.61 per μm, at 4.34 eV.", "Up to 9 eV, the mean ε₂, smoothed by 0.1 eV, has peaks of 4.0 at 5.6 eV, 3.0 at 6.2 eV, 1.8 at 7.4 eV and 1.2 at 8.7 eV.", "The mean index rises by 0.0263 from 656 to 486 nm, for an Abbe number of 31.6, which doesn't count, since the crystal absorbs at or near those wavelengths.", "Sunlight (AM1.5G) offers 7.9 mA/cm² above the band gap of 2.37 eV, of which a film 500 nm thick on a mirror, with no reflection at its front, absorbs 0.3. With only the radiative loss of a perfect absorber with that gap, a film's efficiency would be 0.6%. That is as uncertain as the absorption near the edge.", "The shift exceeds the gap that it corrects, so the strength of the absorption near the edge is uncertain.", "A weaker band lies below the main absorption, and the onset at 1 per μm may be either's.", "The remaining notes are on the crystal's structure and ground state.", "The crystal's relaxation began in space group Pnma with 44 atoms in the primitive cell, and ended within 0.03 Å of the higher symmetry of space group Imma.", "In our tests on compounds of Rh, Ir, Pd, Pt or Au with oxygen or a halogen, so narrow a gap in r²SCAN was typically 45 to 65% narrower than HSE06's, which may itself be too wide."]}, "run_times": {"this_property": ["HSE06 single point with band energies (22 atoms, 75 k-points, bands at 5 k-points): 35 s on 16 vCPUs (AMD EPYC).", "r²SCAN single point with independent-particle optics (22 atoms, 135 k-points, 162 bands, k·p interpolation between the k-points): 1.7 min on 4 vCPUs (AMD EPYC).", "r²SCAN single point with independent-particle optics (22 atoms, 135 k-points, 1 k-point for the optics, 48 empty bands): 37 s on 4 vCPUs (AMD EPYC).", "Together these used 19 vCPU-minutes."]}}